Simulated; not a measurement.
{"formula": "CaTiGe2O7", "space_group": "C2", "property": "spin–orbit splittings at the band edges", "method": {"name": "r²SCAN with spin–orbit coupling", "program": "dft", "known_error": "In our tests on 11 semiconductors with no atom heavier than tellurium, r²SCAN's split-off energies were typically 5% under the measured ones (in Carrier and Wei, arXiv:cond-mat/0403409), while its gaps are usually too narrow, and its spin splittings have had only one test against measurement (Sakano et al., arXiv:1205.3005)."}, "notes": ["The bands, and so the gap, were made self-consistent with spin–orbit coupling, with no atom moved.", "Coordinates of k are in the reciprocal axes of the conventional cell.", "The remaining notes are on the crystal's structure and ground state.", "In a wide-gap oxide of Ti, V, Nb, Ta, Mo or W, the gap in r²SCAN is typically 0 to 15% below the measured edge of absorption, by our tests."], "structure": {"cell": {"a": 6.869, "b": 8.44, "c": 4.776, "beta": 100.44}, "sites": [["Ca", "2a", 0, 0, 0], ["Ti", "2a", 0, 0.5968, 0], ["Ge", "4c", 0.2222, 0.2732, 0.4259], ["O", "2b", 0, 0.1869, 0.5], ["O", "4c", 0.1097, 0.7848, 0.2598], ["O", "4c", 0.1705, 0.4493, 0.2317], ["O", "4c", 0.2182, 0.6253, 0.8014]], "relaxed_in": "r²SCAN", "starting_structure": "a calculated one from the Alexandria database"}, "values": {"r²SCAN_gap_without_the_coupling_eV": 3.61, "r²SCAN_gap_with_the_coupling_eV": 3.6, "valence_top_at": "Γ", "conduction_bottom_at": "near k = (0.44, 0, −0.54)", "valence_spin_splitting_meV": 0, "valence_spin_splitting_coefficient_α_eV_Å": "under 0.05", "conduction_spin_splitting_meV": 20}, "ground_state": {"method": "r²SCAN", "program": "dft", "energy_above_hull_meV_per_atom": 29, "magnetic_order": "none"}, "notes_on_the_results": {"notes": ["Without the coupling, neither edge is a threefold level that lies clear of the other bands, so no split-off energy is given.", "Spins at the valence edge: the band's two branches lie within 1 meV of each other. Near Γ they have no splitting that is linear in k, or one with a coefficient under 0.05 eV Å. The fit gives about 0.010, which is too small to be resolved here.", "Spins at the conduction edge: the band's two branches lie 20 meV apart, with their spins roughly along [0 0 1]. The edge is a valley away from the k-points at which time reversal makes them meet, so it has no linear coefficient."]}, "run_times": {"this_property": ["r²SCAN+SOC single point with band energies (11 atoms, 75 k-points, with a search for the band edges over many further k-points): 25 s on 16 vCPUs (AMD EPYC)."]}}